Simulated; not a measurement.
{"formula": "C19H13BrO", "space_group": "P-1", "property": "effective masses", "method": {"name": "r²SCAN+rVV10 without spin–orbit coupling or phonons, as the bare bands' conductivity masses, averaged over each edge's carriers at 300 K", "program": "The DFT code and BoltzTraP2 26.3.1"}, "notes": ["A carrier's mass is the harmonic mean over directions.", "The distance to the next band is the least at one k-point, among the states within 0.1 eV of the edge.", "A density-of-states mass gives the effective density of states at 300 K, and can lie under the conductivity mass where a band isn't parabolic.", "Values are capped at 50 mₑ. A heavier mass is only rough, and the interpolation's noise can make it far too light.", "Coordinates of k are in the reciprocal axes of the conventional cell.", "The remaining notes are on the crystal's structure and ground state.", "In a crystal of molecules, the gap in r²SCAN+rVV10 was typically 35 to 45% narrower than by G₀W₀ in our tests."], "structure": {"cell": {"a": 5.783, "b": 7.151, "c": 16.662, "alpha": 87.58, "beta": 85.24, "gamma": 89.51}, "sites": [["C", "2i", 0.024, 0.2259, 0.4923], ["C", "2i", 0.0431, 0.6836, 0.2853], ["C", "2i", 0.0595, 0.4162, 0.8688], ["C", "2i", 0.0801, 0.2853, 0.5728], ["C", "2i", 0.0865, 0.7364, 0.3631], ["C", "2i", 0.154, 0.6696, 0.1421], ["C", "2i", 0.1744, 0.2022, 0.3521], ["C", "2i", 0.1745, 0.4005, 0.7262], ["C", "2i", 0.2048, 0.717, 0.2177], ["C", "2i", 0.2175, 0.2017, 0.4301], ["C", "2i", 0.2201, 0.4506, 0.8045], ["C", "2i", 0.2716, 0.2053, 0.2062], ["C", "2i", 0.2968, 0.3656, 0.5851], ["C", "2i", 0.292, 0.9462, 0.7752], ["C", "2i", 0.34, 0.4256, 0.6594], ["C", "2i", 0.3407, 0.1677, 0.284], ["C", "2i", 0.3604, 0.9098, 0.8527], ["C", "2i", 0.4208, 0.1662, 0.1397], ["C", "2i", 0.4373, 0.908, 0.7075], ["H", "2i", -0.0031, 0.2312, 0.338], ["H", "2i", 0.0952, 0.4581, 0.9282], ["H", "2i", 0.1022, 0.2658, 0.1986], ["H", "2i", 0.1225, 0.0072, 0.7685], ["H", "2i", 0.2517, 0.7979, 0.3732], ["H", "2i", 0.2786, 0.6964, 0.0907], ["H", "2i", 0.2455, 0.94, 0.9053], ["H", "2i", 0.3689, 0.7822, 0.2266], ["H", "2i", 0.3845, 0.5156, 0.8129], ["H", "2i", 0.3917, 0.1822, 0.4488], ["H", "2i", 0.3796, 0.9385, 0.648], ["H", "2i", 0.4299, 0.3806, 0.5356], ["H", "2i", 0.5045, 0.4902, 0.6681], ["O", "2i", 0.178, 0.8041, 0.5214], ["Br", "2i", 0.3199, 0.2191, 0.0353]], "relaxed_in": "r²SCAN+rVV10", "starting_structure": "a measured one from the Crystallography Open Database"}, "values": {"electron_mass_mₑ": 16, "electron_masses_by_direction_mₑ": {"at 8° from [1−10]": 8.4, "at 21° from [110]": 16, "normal to the ab plane": "over 50"}, "electron_density_of_states_mass_mₑ": 7.9, "effective_density_of_conduction_states_at_300_K_per_cm3": 5.6e+20, "conduction_bottom_at": "zone-boundary point k = (0.5, 0.5, 0)", "distance_to_the_next_conduction_band_eV": 0.04, "hole_mass_mₑ": 8.7, "hole_masses_by_direction_mₑ": {"at 17° from b": 4.1, "at 17° from a": 11, "at 2° from the normal to the ab plane": "over 50"}, "hole_density_of_states_mass_mₑ": 9.6, "effective_density_of_valence_states_at_300_K_per_cm3": 7.5e+20, "valence_top_at": "near k = (0.4, 0, −0.17)", "distance_to_the_next_valence_band_eV": 0.0}, "ground_state": {"method": "r²SCAN+rVV10", "program": "dft", "energy_above_hull_meV_per_atom": 197, "magnetic_order": "none"}, "notes_on_the_results": {"notes": ["Electrons, whose edge lies at the zone-boundary point k = (0.5, 0.5, 0): 8.40 mₑ at 8° from [1−10], 16.2 at 21° from [110] and 170 normal to the ab plane, with a harmonic mean of 16.1. Their density-of-states mass, with all bands and valleys, is 7.93 mₑ. At the edge's own wavevector, the next band lies 0.14 eV higher. Among the states within 0.1 eV of the edge, that vertical distance falls to about 0.04 eV.", "Holes, whose edge lies at a point near k = (0.4, 0, −0.17): 4.11 mₑ at 17° from b, 10.8 at 17° from a and 110 at 2° from the normal to the ab plane, with a harmonic mean of 8.70. Their density-of-states mass, with all bands and valleys, is 9.63 mₑ. At the edge's own wavevector, the next band lies 0.03 eV lower. Among the states within 0.1 eV of the edge, that vertical distance falls to zero."], "on_the_method": {"known_error": "We have no test on crystals of molecules or on bands as narrow as its electrons' and holes', whose masses depend strongly on the functional, and whose real carriers often hop as small polarons."}}, "run_times": {"this_property": ["r²SCAN+rVV10 single point with band energies, 6 runs (68 atoms, 16 k-points): from 11 s (bands at 1 k-point) to 69 s (bands at 320 k-points) on 16 vCPUs, summing to 4.3 min.", "BoltzTraP2, band interpolation and Boltzmann transport (68 atoms, 7 bands, 439 irreducible k-points): 3 s on 4 vCPUs (Intel Xeon).", "Together these used 69 vCPU-minutes."]}}